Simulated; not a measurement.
{"formula": "V3Fe4Ga", "space_group": "R-3m", "property": "magnetic ground state among collinear orders", "method": {"name": "r²SCAN", "program": "dft", "known_error": "On metals of V to Ni other than oxides and halides in our tests, it told rightly whether a magnet has a net moment or is an antiferromagnet in 82 of 96, made strong magnets' net moments 14% too large on average, and gave moments to 13 of 22 that have no magnetic order. Its competing phases and elements may have used any of our builds. Put on one zero, their energies agreed within 0.13 meV per atom in nine of ten, but about one magnetic run in fifty ended in another state."}, "notes": ["The moments are spins alone, and a site's is that within a sphere whose radius is about 0.4 of its atom's shortest bond.", "A label such as V1 counts that element's sites, in the structure's order.", "Moments that are too large can reverse the polarisation's sign, as they do in iron.", "r²SCAN puts the magnetic metals Cr, Fe and Co too low in energy beside many of their compounds, so one that has been made can seem unstable, most of all where that element is among its competing phases.", "In our tests r²SCAN made most magnetic metals' net moments too large, a few by over half. A weak moment can be several times too large, and even a large one may not be real."], "caution": "Some of these results are doubtful; see the notes after them.", "structure": {"cell": {"a": 4.126, "c": 20.44}, "sites": [["V", "3a", 0, 0, 0], ["V", "6c", 0, 0, 0.2457], ["Fe", "6c", 0, 0, 0.12], ["Fe", "6c", 0, 0, 0.3728], ["Ga", "3b", 0, 0, 0.5]], "relaxed_in": "r²SCAN", "starting_structure": "a calculated one from the Alexandria database"}, "values": {"magnetic_order": "ferrimagnetic", "kind_of_order_is_decided_in_this_method": true, "net_moment_μB_per_formula_unit": 4.89, "magnetisation_T": 0.57, "site_moments_μB": {"V1": -1.29, "V2": -1.19, "Fe1": 2.26, "Fe2": 2.54}, "spin_polarisation_at_fermi_level_percent": -6, "list_of_orders": [{"order": "the ground state's order (spins opposed in all of the Fe1–V1 pairs at 2.45 Å, all of the Fe1–V2 pairs at 2.47 Å, all of the Fe2–V1 pairs at 2.52 Å and all of the Fe1–V2 pairs at 2.57 Å)", "energy_meV_per_magnetic_atom": 0}, {"order": "spins opposed in all of the Fe1–V1 pairs at 2.45 Å, all of the Fe1–V2 pairs at 2.47 Å, all of the Fe2–V1 pairs at 2.52 Å and none of the Fe1–V2 pairs at 2.57 Å", "energy_meV_per_magnetic_atom": 18.7}, {"order": "spins opposed in all of the Fe1–V1 pairs at 2.45 Å, 2/3 of the Fe1–V2 pairs at 2.47 Å, 2/3 of the Fe2–V1 pairs at 2.52 Å and all of the Fe1–V2 pairs at 2.57 Å (0.4 to 0.8 μB on V)", "energy_meV_per_magnetic_atom": 56}]}, "ground_state": {"method": "r²SCAN", "program": "dft", "energy_above_hull_meV_per_atom": 69}, "notes_on_the_results": {"notes": ["By their coarse meshes of k-points, the list's energies can be several meV off.", "The polarisation is averaged over about 0.1 eV, and is negative since it favours the minority spin.", "Spins are opposed in all of the Fe1–V1 pairs at 2.45 Å and in all of the Fe1–V2 pairs at 2.47 Å.", "This is the lowest state found from 56 collinear starts. The list's distances and energies, per V or Fe atom, are from rougher runs with fewer k-points, on the structure relaxed from parallel spins. Some spins of a parallel start turned over by themselves, so there is no relaxed parallel state to compare with. The list leaves out further states, from +56 up."]}}